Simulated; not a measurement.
{"formula": "Ti2ZnN", "space_group": "P6_3/mmc", "property": "surface energy and work function", "of": {"face": "(1 0 -1 1)", "terminations": ["N, with Zn at 0.21 Å beneath it as cut", "Zn, with Ti at 0.43 Å beneath it as cut"]}, "method": {"name": "r²SCAN on a slab", "program": "dft", "known_error": "In our r²SCAN tests, work functions were 0.2 eV too low on average and up to 0.7 (37 faces of 16 crystals), and five elements' mean surface energies within 21% of measurement; compounds' are untested."}, "notes": ["The surface stress is rough: in our test on one face of a metal, it went from 0.8 to 1.9 N/m with the mesh and the thickness.", "The cut breaks 27.0 Ti–Ti (2.84 to 3.00 Å), 12.3 Ti–N (2.07 Å), 9.8 Ti–Zn (2.80 Å) and 9.8 Zn–Zn (3.00 Å) bonds per nm², for the two new faces together.", "The slab's two sides differ, so its energy and stress are their means, and any pair of numbers is in the order of the terminations.", "The slab is bare and stoichiometric. A learned potential (PET-OMat) chose its cut and starting positions, from which r²SCAN relaxed it, with its middle held. A reconstruction may have been missed, and no other thickness was tried."], "caution": "Some of these results are doubtful; see the notes after them.", "values": {"mean_surface_energy_J_per_m2": 1.99, "work_function_eV": [4.08, 3.72], "mean_tensile_surface_stress_averaged_over_directions_N_per_m": 0.4, "outer_atoms_move_out_from_slab_middle_A": [{"N": -0.24}, {"Zn": -0.97}]}, "structure": {"cell": {"a": 3.005, "c": 13.302}, "sites": [["Ti", "4f", "1/3", "2/3", 0.5846], ["Zn", "2c", "1/3", "2/3", 0.25], ["N", "2a", 0, 0, 0]], "relaxed_in": "r²SCAN", "starting_structure": "a calculated one from the Open Quantum Materials Database", "slab": {"atoms": 40, "thickness_A": 12.8, "surface_cell": {"a": 3.0, "b": 13.64, "gamma": 83.7}}}, "ground_state": {"method": "r²SCAN", "program": "dft", "energy_above_hull_meV_per_atom": 39, "magnetic_order": "none"}, "notes_on_the_results": {"notes": ["Relaxing moves Zn atoms by up to 1.0 Å, so the values are of a face that has rearranged, and may no longer end as it was cut.", "Another cut of this face gives 1.94 J/m².", "The remaining notes are on the crystal's structure and ground state.", "The crystal lies 39 meV per atom above another structure of this formula, one from the Materials Project in space group Cmcm."]}, "run_times": {"this_property": ["The learned potential PET-OMat, first guess at the structure, which DFT may not use (8 atoms): 8 s on 4 vCPUs (AMD EPYC).", "The learned potential PET-OMat, screening and relaxations of candidate slabs, 3 runs (at most 112 atoms): from 66 s (1 face) to 2.8 min (13 faces) on 16 vCPUs, summing to 5.6 min.", "r²SCAN relaxation in a fixed cell (8 atoms, 144 k-points, cell with vacuum, 5 steps): 24 s on 4 vCPUs (AMD EPYC).", "r²SCAN relaxation in a fixed cell, 4 runs (cell with vacuum): from 5.6 min (64 atoms, 18 k-points, 8 steps) to 25 min (80 atoms, 18 k-points, 8 steps) on 16 vCPUs, summing to 45 min.", "r²SCAN single point, 4 runs (8 atoms): from 9 s (1,620 k-points) to 76 s (1,872 k-points) on 4 vCPUs (AMD EPYC), summing to 2.4 min.", "r²SCAN single point, 6 runs: from 61 s (16 atoms, 936 k-points) to 11 min (80 atoms, 36 k-points, cell with vacuum) on 16 vCPUs, summing to 30 min.", "Together these used 22 vCPU-hours.", "These runs were for 5 cuts of its faces together."]}}